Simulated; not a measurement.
{"formula": "In2CrF4", "space_group": "I4/mmm", "property": "band gap", "method": {"name": "HSE06, without phonons or spin–orbit coupling", "program": "dft", "known_error": "In our tests HSE06 left no gap in two magnets that are measured to have one of about 1 eV or more."}, "notes": ["The calculation keeps the crystal's symmetry, so it could miss a gap that needs orbitals or charges to order, or atoms to pair.", "The remaining notes are on the crystal's structure and ground state.", "r²SCAN+U can choose the wrong magnetic order, or give one to a crystal that really has none."], "caution": "The crystal's structure or ground state is in some doubt; see the notes after the results.", "structure": {"cell": {"a": 4.195, "c": 13.849}, "sites": [["In", "4e", 0, 0, 0.3512], ["Cr", "2a", 0, 0, 0], ["F", "4c", 0, 0.5, 0], ["F", "4e", 0, 0, 0.1411]], "relaxed_in": "r²SCAN+U (U = 1 eV on Cr)", "starting_structure": "a calculated one from the Alexandria database"}, "values": {"band_gap_eV": 0.0, "sizes_of_the_largest_moments_within_atomic_spheres_μB": {"Cr": 3.07}}, "ground_state": {"method": "r²SCAN+U", "program": "dft", "energy_above_hull_meV_per_atom": 179, "band_gap_eV": 0.0, "magnetic_order": "ferromagnetic", "kind_of_order_is_decided_in_this_method": false}, "notes_on_the_results": {"notes": ["It isn't counted as a half-metal in HSE06: the minority spin has a gap of 3.63 eV, but the Fermi level lies at or beyond its upper edge.", "The remaining notes are on the crystal's structure and ground state.", "The magnetic order is undecided, since the lowest states are too close to rank with confidence.", "The crystal comes out as a metal with its U, which suits insulators: a U favours moments, and an order of charges or orbitals that would open a gap can be missed."]}, "run_times": {"this_property": ["HSE06 single point with band energies, 2 runs (7 atoms, 147 k-points, bands at 5 k-points, spin-polarised): 30 to 31 s each on 16 vCPUs (AMD EPYC).", "PBEsol+U single point, 2 runs (7 atoms, 32 k-points, spin-polarised): 5 to 6 s each on 4 vCPUs (AMD EPYC).", "PBEsol+U search for the lowest filling of the orbitals (7 atoms, 32 k-points, spin-polarised, light settings): 8 s on 4 vCPUs (AMD EPYC).", "Together these used 18 vCPU-minutes."]}}